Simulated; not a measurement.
{"material": "amorphous SiO₂/largely crystalline HfO₂ with an oxide layer of 75% Nb and 25% Zr", "family": "dipole layers between amorphous silica and largely crystalline hafnia", "design": {"dopant": "Nb", "codopant": "Zr", "share": 25}, "added_cations_1e14_per_cm2": {"Nb": 5.44, "Zr": 1.81}, "method": "Learned potentials made this structure. NEP89 quenched the two films, and PET-MAD relaxed them, and then, with every mass set to 25 u, melted the middle of the stack at 5000 K, held it at 3200 K for 4.5 ps, cooled it to 1400 K in 9 ps and then to 100 K, and relaxed it. r²SCAN at 500 eV (PAW, Γ point, dipole correction) then relaxed it for up to 12 steps, towards 0.12 eV/Å. Atoms tagged 0 stayed where the potentials put them, and those tagged 2 moved as one body. The undoped stacks' and crystalline oxides' values were calculated beforehand in the DFT code, with the same PAW files. A threshold shift is the vacuum step of a blank, which is the same stack with a layer of HfO₂, less this stack's.", "check_against_measurements": "This method missed its check: for six elements, differences between mean shifts were 0.32 V off, where 0.25 was allowed and predicting no change gives 0.44. That supports a large change's direction, and not its size. The other quantities are unchecked. No measured shift was compared for Nb. No measured shift was compared for Zr.", "limits": "There is no silicon channel, gate metal or fixed charge, and the layer was put at the interface by hand. The potentials have no explicit long-range electrostatics. PET-MAD's energies favour large dipoles more than r²SCAN's do, so it probably exaggerates differences between layers. The slab's free faces can set its gap. The melt's height is fixed by an assumed volume for each oxide, which the added thickness mostly repeats.", "note": "This is one small glass. Its step scatters from glass to glass by 0.6 to 1.2 V, depending on the layer, so only the mean of many is a prediction. A state's shares are as the DFT code divides it among the atoms, and another division would give other shares.", "zero_of_the_shifts": "The blank only adds HfO₂ to HfO₂, which should shift nothing, yet its vacuum step lies 0.26 ± 0.05 V from that of the stack with no layer, for an unknown cause. So the zero of these shifts is unsure by about that much, and those from the blank were mostly more negative than the measured ones. This layer's mean shift is negative from the blank and positive from the stack with no layer, so the calculation doesn't show which way it moves a threshold.", "threshold_shift_of_all_cells_V": {"mean": -0.156, "standard_error": 0.06, "cells": 126, "mean_from_the_stack_with_no_layer": 0.112}, "r2SCAN": {"vacuum_step_hafnia_less_silica_eV": -1.262, "slab_gap_eV": 3.42, "highest_filled_state_shares": {"O": 0.94, "Si": 0.0, "Hf": 0.05, "Nb": 0.01, "Zr": 0.0}, "lowest_empty_state_shares": {"O": 0.32, "Si": 0.0, "Hf": 0.03, "Nb": 0.58, "Zr": 0.06}, "threshold_shift_V": -0.357, "largest_force_left_eV_per_angstrom": 0.091, "dopants": {"Nb": {"effective_coordination_number": 4.69, "oxygen_bond_angstrom": 1.913, "share_of_its_oxygens_on_Si": 0.12, "share_of_its_oxygens_on_Hf": 0.73}, "Zr": {"effective_coordination_number": 4.36, "oxygen_bond_angstrom": 2.017, "share_of_its_oxygens_on_Si": 0.5, "share_of_its_oxygens_on_Hf": 0.4}}, "Si_O_Si_bridges": 43, "oxygens_on_one_Si": 10, "O_O_bonds": 0}, "structure_from_the_learned_potentials": {"cell_angstrom": [10.5, 10.5, 30.0], "elements": "O O O O O O Si Si O Si Si O Si Si O O O Si O O O O O Si O Si O O O O O O Si O O Si Si Si O Si O O O O Si O O O Si O O Si Si Si O Si O O O Si O Si O O O Si O O O Si O O O Hf O Hf O O Hf O O O O O Hf Hf O O O O O O Hf O Hf O O O O Hf O O O O O O Hf Hf Hf Hf O O Hf O O O Hf Hf O O O Hf O O O Hf Hf Hf O Hf O O O Hf Hf O O Hf O O O O O Hf O O Nb O O O Nb O O O O O O O O Nb Nb O Nb Nb O O Zr O O O Zr", "tags": "010010110101110000001111100001100101110110010101000011100010001111111111211221122212122212112112111122211112121122222122212122222121121112112111111111111111111111111111111", "positions_angstrom": [[6.141, 8.973, 7.575], [8.148, 3.559, 10.986], [9.391, 1.949, 9.335], [10.166, 5.298, 6.529], [0.697, 7.717, 10.204], [6.963, 2.756, 8.687], [8.357, 3.192, 9.433], [8.225, 0.742, 12.986], [1.742, 6.793, 5.757], [4.645, 8.757, 10.73], [8.683, 5.002, 7.135], [8.716, 0.639, 11.425], [8.032, 5.066, 11.567], [1.689, 0.424, 13.981], [5.403, 3.307, 6.73], [3.148, 7.397, 7.934], [1.824, 9.548, 8.258], [3.17, 6.574, 6.529], [3.683, 3.306, 8.707], [4.172, 9.455, 9.324], [6.127, 9.057, 11.407], [5.921, 7.98, 16.887], [10.499, 2.289, 16.871], [3.371, 3.518, 10.265], [4.648, 7.203, 10.374], [0.199, 6.823, 6.279], [8.494, 9.266, 6.851], [4.538, 7.1, 5.8], [6.724, 8.22, 5.28], [3.87, 2.281, 11.183], [3.97, 2.091, 16.504], [7.877, 6.436, 6.914], [0.592, 8.653, 8.845], [1.779, 3.768, 10.602], [10.077, 9.801, 9.328], [9.018, 0.43, 9.842], [0.093, 6.926, 11.502], [6.62, 8.773, 12.952], [7.638, 0.006, 9.089], [3.772, 8.866, 13.572], [4.32, 2.197, 13.875], [3.407, 5.007, 6.78], [8.854, 4.558, 8.708], [2.707, 3.932, 12.986], [5.357, 8.448, 6.218], [7.746, 4.882, 13.162], [4.016, 9.436, 6.56], [0.206, 9.383, 16.134], [8.147, 7.855, 6.069], [7.968, 3.675, 6.449], [6.979, 1.038, 6.742], [7.304, 10.127, 7.562], [3.3, 2.354, 12.695], [5.291, 5.768, 10.175], [6.81, 1.326, 13.509], [4.506, 4.257, 7.696], [0.11, 7.644, 7.681], [5.345, 5.358, 8.61], [5.35, 9.174, 13.898], [3.329, 9.028, 8.008], [9.567, 7.525, 5.301], [6.842, 2.643, 7.077], [9.342, 5.932, 11.16], [9.29, 1.526, 13.923], [3.592, 9.029, 11.949], [6.734, 5.79, 14.073], [4.228, 4.763, 10.842], [7.997, 9.603, 13.277], [6.745, 5.744, 10.846], [1.356, 4.354, 12.068], [5.197, 5.269, 13.961], [2.059, 1.314, 12.663], [10.323, 3.575, 24.719], [10.345, 2.976, 14.713], [1.47, 1.632, 15.076], [10.321, 10.265, 23.193], [5.071, 9.147, 22.906], [7.491, 4.762, 20.879], [5.256, 8.421, 20.604], [5.07, 6.425, 22.707], [5.072, 3.895, 22.897], [6.819, 3.576, 24.716], [3.361, 0.713, 21.01], [8.571, 9.15, 22.9], [1.463, 4.166, 20.159], [6.821, 5.014, 23.187], [10.324, 6.381, 24.658], [10.319, 1.132, 24.67], [5.702, 0.134, 16.482], [1.57, 9.145, 22.902], [7.28, 7.612, 20.386], [8.456, 3.183, 18.552], [1.57, 7.673, 24.29], [9.972, 7.754, 20.541], [8.397, 2.894, 20.746], [8.572, 3.9, 22.904], [0.092, 0.123, 18.518], [1.557, 4.318, 15.523], [3.311, 3.58, 20.91], [1.375, 0.74, 20.305], [5.079, 1.174, 22.709], [8.571, 6.428, 22.704], [3.318, 8.821, 24.72], [6.828, 3.098, 16.133], [1.222, 7.279, 17.639], [7.119, 5.748, 15.646], [2.077, 2.659, 16.893], [1.571, 2.426, 24.295], [8.676, 6.196, 20.162], [5.07, 7.674, 24.293], [10.191, 4.869, 21.016], [0.261, 2.434, 20.291], [10.323, 5.012, 23.187], [3.322, 6.379, 24.662], [1.576, 6.422, 22.704], [10.319, 8.822, 24.717], [3.321, 10.259, 23.192], [8.527, 9.415, 20.425], [6.82, 6.382, 24.661], [6.821, 8.823, 24.719], [8.572, 1.18, 22.709], [0.37, 5.608, 16.892], [1.573, 3.893, 22.9], [8.163, 0.666, 16.719], [3.322, 3.573, 24.717], [3.322, 5.011, 23.187], [8.57, 7.678, 24.289], [5.073, 2.428, 24.291], [3.324, 1.131, 24.662], [4.219, 0.485, 17.943], [1.567, 1.173, 22.712], [6.744, 9.94, 21.178], [1.455, 4.229, 18.138], [6.821, 10.266, 23.194], [5.112, 6.402, 17.689], [8.428, 0.99, 19.75], [4.636, 6.916, 19.434], [8.572, 2.427, 24.296], [2.358, 1.487, 18.538], [10.32, 10.249, 21.165], [6.826, 1.133, 24.669], [4.985, 1.97, 19.134], [0.476, 9.929, 13.697], [1.612, 7.717, 20.898], [1.321, 5.964, 12.039], [1.792, 9.262, 19.577], [9.234, 1.378, 18.004], [3.267, 7.404, 14.06], [3.404, 8.368, 21.401], [0.135, 3.752, 12.898], [9.96, 8.473, 14.565], [10.062, 7.792, 12.744], [5.074, 9.632, 19.07], [6.922, 7.24, 13.34], [8.191, 9.081, 18.412], [2.03, 6.038, 20.099], [6.548, 2.454, 21.163], [9.234, 5.746, 18.145], [8.275, 8.56, 15.564], [7.777, 4.433, 17.02], [1.273, 9.136, 17.669], [6.551, 5.168, 18.205], [7.218, 9.312, 16.887], [4.674, 2.2, 20.891], [9.417, 4.397, 15.87], [3.77, 5.625, 16.446], [3.335, 5.501, 14.565], [2.992, 10.039, 14.348], [2.899, 9.672, 17.066], [0.095, 6.884, 15.245], [5.718, 1.719, 15.176]]}, "structure_after_r2SCAN": {"cell_angstrom": [10.5, 10.5, 30.0], "elements": "O O O O O O Si Si O Si Si O Si Si O O O Si O O O O O Si O Si O O O O O O Si O O Si Si Si O Si O O O O Si O O O Si O O Si Si Si O Si O O O Si O Si O O O Si O O O Si O O O Hf O Hf O O Hf O O O O O Hf Hf O O O O O O Hf O Hf O O O O Hf O O O O O O Hf Hf Hf Hf O O Hf O O O Hf Hf O O O Hf O O O Hf Hf Hf O Hf O O O Hf Hf O O Hf O O O O O Hf O O Nb O O O Nb O O O O O O O O Nb Nb O Nb Nb O O Zr O O O Zr", "tags": "010010110101110000001111100001100101110110010101000011100010001111111111211221122212122212112112111122211112121122222122212122222121121112112111111111111111111111111111111", "positions_angstrom": [[6.141, 8.973, 7.575], [8.13, 3.553, 10.983], [9.391, 1.949, 9.335], [10.166, 5.298, 6.529], [0.724, 7.702, 10.183], [6.963, 2.756, 8.687], [8.355, 3.189, 9.433], [8.234, 0.728, 12.934], [1.742, 6.793, 5.757], [4.643, 8.745, 10.712], [8.683, 5.002, 7.135], [8.758, 0.594, 11.404], [8.045, 5.071, 11.543], [1.624, 0.369, 13.851], [5.403, 3.307, 6.73], [3.148, 7.397, 7.934], [1.824, 9.548, 8.258], [3.17, 6.574, 6.529], [3.683, 3.306, 8.707], [4.172, 9.455, 9.324], [6.121, 9.044, 11.375], [5.962, 8.051, 16.618], [10.554, 2.312, 16.761], [3.376, 3.506, 10.248], [4.63, 7.186, 10.373], [0.199, 6.823, 6.279], [8.494, 9.266, 6.851], [4.538, 7.1, 5.8], [6.724, 8.22, 5.28], [3.86, 2.227, 11.1], [4.084, 2.081, 16.349], [7.877, 6.436, 6.914], [0.592, 8.653, 8.845], [1.775, 3.76, 10.522], [10.077, 9.801, 9.328], [9.026, 0.426, 9.827], [0.106, 6.878, 11.446], [6.576, 8.793, 12.933], [7.638, 0.006, 9.089], [3.762, 8.863, 13.516], [4.295, 2.07, 13.763], [3.407, 5.007, 6.78], [8.854, 4.558, 8.708], [2.688, 3.841, 12.895], [5.357, 8.448, 6.218], [7.808, 4.956, 13.151], [4.016, 9.436, 6.56], [0.451, 9.323, 15.962], [8.147, 7.855, 6.069], [7.968, 3.675, 6.449], [6.979, 1.038, 6.742], [7.304, 10.127, 7.562], [3.276, 2.262, 12.601], [5.291, 5.759, 10.178], [6.827, 1.395, 13.341], [4.506, 4.257, 7.696], [0.11, 7.644, 7.681], [5.345, 5.358, 8.61], [5.311, 9.274, 13.846], [3.329, 9.028, 8.008], [9.567, 7.525, 5.301], [6.842, 2.643, 7.077], [9.365, 5.891, 11.073], [9.285, 1.515, 13.88], [3.571, 9.035, 11.9], [6.696, 5.774, 14.036], [4.244, 4.735, 10.845], [7.937, 9.62, 13.279], [6.751, 5.752, 10.838], [1.349, 4.31, 11.991], [5.207, 5.147, 13.813], [2.023, 1.242, 12.533], [10.499, 3.392, 24.513], [10.355, 2.969, 14.613], [1.463, 1.582, 14.948], [10.497, 10.082, 22.987], [5.247, 8.964, 22.7], [7.616, 4.612, 20.752], [5.432, 8.31, 20.33], [5.246, 6.242, 22.501], [5.248, 3.712, 22.691], [6.995, 3.393, 24.51], [3.541, 0.62, 20.776], [8.747, 8.967, 22.695], [1.627, 4.058, 19.98], [6.997, 4.831, 22.981], [10.5, 6.198, 24.453], [10.495, 0.949, 24.464], [5.888, 0.177, 16.322], [1.746, 8.962, 22.696], [7.434, 7.477, 20.232], [8.549, 3.063, 18.435], [1.746, 7.49, 24.084], [10.135, 7.599, 20.361], [8.559, 2.74, 20.607], [8.748, 3.717, 22.698], [0.258, -0.016, 18.323], [1.607, 4.242, 15.377], [3.47, 3.497, 20.757], [1.543, 0.616, 20.11], [5.255, 0.991, 22.503], [8.747, 6.244, 22.498], [3.494, 8.638, 24.515], [6.976, 3.037, 16.022], [1.353, 7.194, 17.527], [6.984, 5.713, 15.637], [2.184, 2.587, 16.715], [1.747, 2.243, 24.089], [8.802, 6.054, 20.034], [5.246, 7.491, 24.087], [10.337, 4.696, 20.832], [0.424, 2.299, 20.048], [10.499, 4.829, 22.981], [3.498, 6.196, 24.456], [1.752, 6.239, 22.498], [10.495, 8.639, 24.512], [3.497, 10.076, 22.986], [8.703, 9.269, 20.249], [6.996, 6.199, 24.456], [6.997, 8.64, 24.513], [8.748, 0.997, 22.504], [0.514, 5.536, 16.762], [1.749, 3.71, 22.694], [8.369, 0.554, 16.546], [3.498, 3.39, 24.512], [3.498, 4.828, 22.982], [8.746, 7.494, 24.083], [5.249, 2.245, 24.086], [3.5, 0.948, 24.456], [4.392, 0.429, 17.758], [1.743, 0.99, 22.506], [6.931, 9.809, 20.979], [1.624, 4.142, 17.974], [6.997, 10.082, 22.988], [5.372, 6.319, 17.308], [8.612, 0.857, 19.59], [4.851, 6.932, 19.028], [8.748, 2.244, 24.09], [2.474, 1.33, 18.297], [10.506, 10.097, 20.964], [7.002, 0.95, 24.464], [5.088, 1.978, 18.94], [0.388, 9.915, 13.53], [1.779, 7.594, 20.704], [1.336, 5.925, 11.998], [1.975, 9.161, 19.408], [9.409, 1.246, 17.861], [3.352, 7.368, 13.969], [3.596, 8.216, 21.163], [0.108, 3.713, 12.78], [10.087, 8.384, 14.493], [10.029, 7.725, 12.675], [5.326, 9.639, 18.877], [6.796, 7.256, 13.357], [8.285, 8.961, 18.252], [2.189, 5.916, 19.912], [6.721, 2.27, 20.974], [9.418, 5.618, 18.041], [8.44, 8.408, 15.479], [7.93, 4.312, 16.99], [1.513, 9.034, 17.494], [6.781, 5.171, 18.145], [7.339, 9.274, 16.729], [4.841, 2.106, 20.714], [9.456, 4.442, 15.72], [3.858, 5.541, 16.27], [3.346, 5.448, 14.415], [2.883, 9.962, 14.282], [3.173, 9.498, 16.923], [0.345, 6.814, 15.108], [5.782, 1.746, 15.025]]}, "run_times": ["melt and quench of 2 cells with the learned potential PET-MAD, 64 runs (171 atoms): 4,089 to 6,558 s each on 4 vCPUs (AMD EPYC).", "r²SCAN relaxation, 128 runs (171 atoms): 105 to 1,025 s each on 16 vCPUs (AMD EPYC, Intel Xeon).", "HSE06 single point, 4 runs (171 atoms): 503 to 756 s each on 16 vCPUs (AMD EPYC)."]}